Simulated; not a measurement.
{"material": "amorphous SiO₂/largely crystalline HfO₂ with an oxide layer of 75% Ti and 25% Li", "family": "dipole layers between amorphous silica and largely crystalline hafnia", "design": {"dopant": "Li", "codopant": "Ti", "share": 75}, "added_cations_1e14_per_cm2": {"Li": 1.81, "Ti": 5.44}, "method": "Learned potentials made this structure. NEP89 quenched the two films, and PET-MAD relaxed them, and then, with every mass set to 25 u, melted the middle of the stack at 5000 K, held it at 3200 K for 4.5 ps, cooled it to 1400 K in 9 ps and then to 100 K, and relaxed it. r²SCAN at 500 eV (PAW, Γ point, dipole correction) then relaxed it for up to 12 steps, towards 0.12 eV/Å. Atoms tagged 0 stayed where the potentials put them, and those tagged 2 moved as one body. The undoped stacks' and crystalline oxides' values were calculated beforehand in the DFT code, with the same PAW files. A threshold shift is the vacuum step of a blank, which is the same stack with a layer of HfO₂, less this stack's.", "check_against_measurements": "This method missed its check: for six elements, differences between mean shifts were 0.32 V off, where 0.25 was allowed and predicting no change gives 0.44. That supports a large change's direction, and not its size. The other quantities are unchecked. No measured shift was compared for Li. Measured with Ti alone, in other stacks: about +0.25 V for 1 nm of its oxide (Maeng et al., Applied Physics Letters 96, 082905, 2010).", "limits": "There is no silicon channel, gate metal or fixed charge, and the layer was put at the interface by hand. The potentials have no explicit long-range electrostatics. PET-MAD's energies favour large dipoles more than r²SCAN's do, so it probably exaggerates differences between layers. The slab's free faces can set its gap. The melt's height is fixed by an assumed volume for each oxide, which the added thickness mostly repeats.", "note": "This is one small glass. Its step scatters from glass to glass by 0.6 to 1.2 V, depending on the layer, so only the mean of many is a prediction. A state's shares are as the DFT code divides it among the atoms, and another division would give other shares.", "zero_of_the_shifts": "The blank only adds HfO₂ to HfO₂, which should shift nothing, yet its vacuum step lies 0.26 ± 0.05 V from that of the stack with no layer, for an unknown cause. So the zero of these shifts is unsure by about that much, and those from the blank were mostly more negative than the measured ones.", "threshold_shift_of_all_cells_V": {"mean": -0.454, "standard_error": 0.077, "cells": 128, "mean_from_the_stack_with_no_layer": -0.189}, "r2SCAN": {"vacuum_step_hafnia_less_silica_eV": -1.404, "slab_gap_eV": 3.255, "highest_filled_state_shares": {"Si": 0.0, "O": 0.95, "Hf": 0.05, "Li": 0.0, "Ti": 0.0}, "lowest_empty_state_shares": {"Si": 0.0, "O": 0.2, "Hf": 0.04, "Li": 0.0, "Ti": 0.76}, "threshold_shift_V": -0.688, "largest_force_left_eV_per_angstrom": 0.111, "dopants": {"Li": {"effective_coordination_number": 3.67, "oxygen_bond_angstrom": 2.017, "share_of_its_oxygens_on_Si": 0.12, "share_of_its_oxygens_on_Hf": 0.88}, "Ti": {"effective_coordination_number": 4.73, "oxygen_bond_angstrom": 1.897, "share_of_its_oxygens_on_Si": 0.21, "share_of_its_oxygens_on_Hf": 0.75}}, "Si_O_Si_bridges": 44, "oxygens_on_one_Si": 8, "O_O_bonds": 0}, "structure_from_the_learned_potentials": {"cell_angstrom": [10.5, 10.5, 29.0], "elements": "Si O Si Si Si O O O O Si O O Si O O O O O Si O O Si O O Si Si O Si O Si O O O O Si O O Si O Si O O O Si Si O Si Si Si O Si O O O Si O O O O O O O O Si O O O O O Si O O O Hf Hf Hf Hf Hf Hf O Hf O Hf O O O O O Hf Hf O O O O Hf O O O Hf O O O O O Hf O O O O Hf Hf Hf Hf O O O O O O O O Hf O Hf O O O Hf O O O O Hf O O O O Hf O Hf O O Hf O O Li Li O O O O Ti O Ti Ti O O Ti O Ti Ti O O O O", "tags": "111101100011101111100011001001100010010001111001001111000110010000110111121221211111212122211222211112121211212212112211112112211122112222221222111111111111111111111", "positions_angstrom": [[9.167, 8.803, 11.86], [8.118, 10.103, 11.761], [5.921, 7.867, 12.043], [2.46, 7.602, 9.661], [8.864, 7.868, 6.599], [0.34, 2.366, 12.502], [1.745, 6.705, 10.762], [5.533, 2.681, 6.936], [7.373, 4.471, 6.296], [2.384, 2.802, 9.152], [2.587, 9.636, 12.866], [9.337, 3.902, 10.622], [4.935, 5.121, 12.114], [10.433, 10.126, 8.827], [4.574, 0.021, 11.156], [8.916, 1.332, 10.034], [9.233, 8.093, 10.415], [3.552, 1.935, 9.912], [7.945, 7.451, 9.672], [9.747, 3.645, 5.647], [7.304, 3.575, 8.74], [9.928, 2.061, 6.027], [5.979, 6.313, 12.55], [0.143, 9.291, 12.242], [4.35, 5.27, 9.056], [6.373, 3.944, 7.446], [2.686, 9.112, 10.204], [0.784, 9.171, 7.815], [3.167, 4.187, 8.937], [1.912, 6.034, 12.2], [3.603, 5.843, 18.459], [6.188, 0.344, 5.917], [8.029, 0.079, 7.763], [1.421, 7.861, 8.5], [0.265, 3.495, 11.338], [2.064, 2.247, 7.688], [4.922, 0.519, 8.27], [4.704, 2.813, 14.116], [10.311, 8.581, 6.678], [8.949, 4.845, 6.429], [3.718, 6.763, 9.135], [0.876, 4.801, 12.097], [8.6, 7.818, 12.994], [8.551, 4.488, 9.321], [4.845, 0.967, 9.851], [1.906, 10.106, 7.132], [2.13, 1.106, 6.555], [7.735, 1.111, 11.095], [5.07, 1.144, 6.77], [5.334, 5.141, 7.787], [3.514, 9.39, 11.563], [4.325, 8.016, 11.777], [6.38, 1.354, 10.237], [7.882, 5.858, 9.837], [7.746, 10.481, 6.157], [3.649, 1.097, 5.971], [9.071, 6.394, 5.924], [5.068, 4.964, 10.496], [5.307, 3.755, 12.903], [9.815, 1.931, 7.656], [0.899, 1.515, 5.556], [5.546, 1.425, 14.25], [9.45, 4.824, 7.986], [9.256, 0.728, 8.595], [8.181, 7.773, 8.084], [7.981, 8.925, 5.717], [2.257, 6.187, 16.458], [7.628, 1.821, 12.528], [8.751, 1.072, 5.44], [1.25, 8.805, 13.329], [6.669, 8.007, 10.56], [1.114, 2.963, 10.074], [5.198, 0.637, 19.73], [7.008, 9.147, 23.131], [7.127, 10.349, 19.391], [8.758, 6.563, 22.032], [5.255, 1.312, 22.03], [1.743, 2.429, 17.913], [5.255, 6.561, 22.033], [9.972, 6.5, 15.167], [7.034, 4.884, 19.512], [3.109, 2.624, 13.879], [7.062, 0.272, 13.733], [1.552, 9.062, 19.212], [1.754, 10.442, 23.501], [8.768, 3.763, 19.533], [0.01, 5.155, 21.553], [1.748, 3.754, 19.516], [0.007, 9.15, 23.132], [1.755, 6.562, 22.037], [0.003, 10.404, 21.548], [1.689, 1.075, 19.855], [7.963, 8.006, 16.093], [3.504, 10.399, 21.546], [0.006, 3.898, 23.134], [7.007, 2.425, 21.742], [1.754, 2.748, 23.557], [8.117, 3.276, 16.054], [5.368, 7.169, 18.067], [0.099, 3.952, 14.592], [8.763, 6.319, 19.854], [8.757, 7.999, 23.559], [5.212, 3.789, 20.034], [5.255, 10.44, 23.502], [8.581, 2.495, 17.899], [0.007, 7.68, 21.742], [10.444, 3.903, 17.643], [3.39, 5.466, 12.529], [8.754, 10.441, 23.506], [3.301, 10.315, 19.272], [8.757, 1.312, 22.031], [3.506, 9.148, 23.13], [10.42, 10.349, 19.292], [1.756, 8.002, 23.56], [4.998, 3.671, 15.529], [7.282, 6.023, 17.749], [7.008, 10.398, 21.546], [3.505, 7.674, 21.744], [5.595, 6.44, 19.883], [8.847, 9.066, 19.561], [10.401, 1.303, 17.768], [0.533, 5.152, 16.132], [0.006, 2.432, 21.739], [2.028, 7.306, 18.292], [8.631, 0.126, 14.947], [7.007, 7.674, 21.743], [8.753, 5.19, 23.503], [8.673, 7.736, 18.017], [8.78, 1.107, 19.896], [10.039, 9.298, 17.366], [5.256, 2.748, 23.556], [3.502, 5.147, 21.55], [10.435, 5.03, 19.444], [3.814, 8.49, 18.266], [7.004, 5.148, 21.548], [3.505, 2.425, 21.743], [5.254, 5.189, 23.506], [3.505, 3.896, 23.133], [8.758, 2.749, 23.559], [1.753, 1.314, 22.028], [7.452, 5.415, 14.83], [5.256, 7.999, 23.557], [7.006, 3.896, 23.131], [1.756, 5.191, 23.513], [6.238, 9.005, 13.176], [8.71, 3.752, 14.32], [5.33, 2.289, 18.454], [2.998, 0.882, 17.681], [3.73, 3.414, 18.006], [0.785, 1.286, 15.268], [0.024, 6.524, 17.897], [10.218, 10.343, 15.793], [6.7, 8.635, 18.368], [3.598, 4.419, 19.713], [8.373, 7.022, 14.681], [2.106, 3.646, 16.165], [1.527, 7.191, 13.275], [6.712, 4.515, 16.246], [5.118, 5.912, 16.465], [1.248, 2.604, 14.151], [3.63, 4.746, 16.696], [6.676, 3.584, 17.982], [0.718, 9.173, 14.806], [1.589, 6.349, 19.944], [7.311, 0.975, 17.799]]}, "structure_after_r2SCAN": {"cell_angstrom": [10.5, 10.5, 29.0], "elements": "Si O Si Si Si O O O O Si O O Si O O O O O Si O O Si O O Si Si O Si O Si O O O O Si O O Si O Si O O O Si Si O Si Si Si O Si O O O Si O O O O O O O O Si O O O O O Si O O O Hf Hf Hf Hf Hf Hf O Hf O Hf O O O O O Hf Hf O O O O Hf O O O Hf O O O O O Hf O O O O Hf Hf Hf Hf O O O O O O O O Hf O Hf O O O Hf O O O O Hf O O O O Hf O Hf O O Hf O O Li Li O O O O Ti O Ti Ti O O Ti O Ti Ti O O O O", "tags": "111101100011101111100011001001100010010001111001001111000110010000110111121221211111212122211222211112121211212212112211112112211122112222221222111111111111111111111", "positions_angstrom": [[9.045, 8.742, 11.867], [8.01, 10.064, 11.794], [5.896, 7.772, 11.988], [2.365, 7.438, 9.683], [8.864, 7.868, 6.599], [0.186, 2.069, 12.28], [1.644, 6.338, 10.602], [5.533, 2.681, 6.936], [7.373, 4.471, 6.296], [2.384, 2.802, 9.152], [2.53, 9.472, 12.954], [9.299, 3.854, 10.61], [4.881, 5.02, 12.07], [10.433, 10.126, 8.827], [4.41, -0.132, 11.062], [8.838, 1.286, 10.037], [9.198, 8.171, 10.368], [3.523, 1.918, 9.928], [7.933, 7.446, 9.655], [9.747, 3.645, 5.647], [7.304, 3.575, 8.74], [9.928, 2.061, 6.027], [5.952, 6.208, 12.548], [-0.022, 9.189, 12.417], [4.35, 5.27, 9.056], [6.373, 3.944, 7.446], [2.432, 8.875, 10.416], [0.784, 9.171, 7.815], [3.167, 4.187, 8.937], [1.832, 5.834, 12.115], [2.972, 5.462, 18.073], [6.188, 0.344, 5.917], [8.029, 0.079, 7.763], [1.421, 7.861, 8.5], [0.199, 3.343, 11.296], [2.064, 2.247, 7.688], [4.922, 0.519, 8.27], [4.365, 2.548, 13.816], [10.311, 8.581, 6.678], [8.949, 4.845, 6.429], [3.718, 6.763, 9.135], [0.864, 4.541, 12.2], [8.294, 7.642, 12.754], [8.551, 4.483, 9.314], [4.776, 0.901, 9.862], [1.906, 10.106, 7.132], [2.13, 1.106, 6.555], [7.681, 1.081, 11.127], [5.07, 1.144, 6.77], [5.334, 5.141, 7.787], [3.423, 9.234, 11.621], [4.293, 7.885, 11.749], [6.282, 1.294, 10.345], [7.927, 5.859, 9.86], [7.746, 10.481, 6.157], [3.649, 1.097, 5.971], [9.071, 6.394, 5.924], [5.098, 4.95, 10.464], [5.122, 3.567, 12.744], [9.815, 1.931, 7.656], [0.899, 1.515, 5.556], [5.244, 1.189, 13.948], [9.45, 4.824, 7.986], [9.256, 0.728, 8.595], [8.181, 7.773, 8.084], [7.981, 8.925, 5.717], [1.648, 5.835, 16.087], [7.59, 1.775, 12.578], [8.751, 1.072, 5.44], [1.182, 8.626, 13.364], [6.606, 7.952, 10.497], [1.075, 2.968, 10.005], [4.62, 0.208, 19.355], [6.397, 8.711, 22.744], [6.536, 9.908, 18.99], [8.147, 6.127, 21.645], [4.644, 0.875, 21.643], [1.209, 1.974, 17.365], [4.644, 6.124, 21.646], [9.575, 6.108, 14.621], [6.423, 4.414, 19.142], [2.796, 2.336, 13.516], [6.901, 0.151, 13.701], [1.031, 8.617, 19.063], [1.143, 10.006, 23.114], [8.183, 3.315, 19.14], [-0.6, 4.718, 21.166], [1.141, 3.303, 19.071], [-0.604, 8.714, 22.745], [1.144, 6.125, 21.65], [-0.608, 9.968, 21.161], [1.104, 0.647, 19.477], [7.6, 7.531, 15.782], [2.893, 9.963, 21.159], [-0.604, 3.462, 22.747], [6.396, 1.988, 21.355], [1.143, 2.312, 23.17], [7.491, 2.725, 15.667], [4.746, 6.788, 17.72], [-0.504, 3.413, 14.318], [8.162, 5.869, 19.476], [8.146, 7.563, 23.172], [4.577, 3.351, 19.624], [4.644, 10.004, 23.116], [7.998, 2.006, 17.51], [-0.604, 7.244, 21.355], [9.87, 3.36, 17.208], [3.343, 5.38, 12.459], [8.143, 10.004, 23.12], [2.724, 9.887, 18.936], [8.146, 0.876, 21.645], [2.896, 8.711, 22.743], [9.874, 9.871, 19.007], [1.145, 7.565, 23.174], [4.518, 3.341, 15.265], [6.665, 5.548, 17.395], [6.397, 9.961, 21.159], [2.894, 7.238, 21.358], [4.976, 5.996, 19.508], [8.249, 8.633, 19.204], [9.844, 0.726, 17.407], [-0.062, 4.732, 15.732], [-0.605, 1.996, 21.352], [1.344, 6.964, 17.923], [8.491, -0.221, 14.866], [6.396, 7.238, 21.356], [8.142, 4.754, 23.117], [8.12, 7.242, 17.733], [8.178, 0.671, 19.499], [9.768, 8.671, 17.17], [4.645, 2.312, 23.169], [2.891, 4.711, 21.163], [9.865, 4.506, 19.048], [3.188, 8.082, 17.902], [6.393, 4.712, 21.161], [2.894, 1.989, 21.356], [4.643, 4.753, 23.119], [2.894, 3.46, 22.747], [8.147, 2.312, 23.172], [1.142, 0.877, 21.641], [7.071, 4.984, 14.621], [4.646, 7.563, 23.17], [6.395, 3.46, 22.745], [1.145, 4.755, 23.126], [6.111, 8.917, 13.139], [8.159, 3.204, 13.901], [4.662, 1.826, 17.944], [2.475, 0.447, 17.323], [3.109, 3.04, 17.563], [0.601, 1.018, 15.278], [-0.62, 5.965, 17.49], [10.012, 9.968, 15.759], [6.134, 8.18, 17.985], [2.969, 3.996, 19.295], [7.928, 6.616, 14.313], [1.597, 3.362, 15.658], [1.43, 7.039, 13.11], [6.212, 4.099, 15.947], [4.524, 5.62, 16.073], [0.934, 2.286, 14.0], [3.062, 4.494, 16.319], [6.12, 3.076, 17.642], [0.725, 8.87, 14.884], [0.949, 5.922, 19.538], [6.759, 0.452, 17.356]]}, "run_times": ["melt and quench of 2 cells with the learned potential PET-MAD, 64 runs (165 atoms): 2,270 to 5,485 s each on 4 vCPUs (AMD EPYC, Intel Xeon).", "r²SCAN relaxation, 128 runs (165 atoms): 124 to 843 s each on 16 vCPUs (AMD EPYC, Intel Xeon).", "HSE06 single point, 4 runs (165 atoms): 485 to 1,230 s each on 16 vCPUs (AMD EPYC, Intel Xeon)."]}